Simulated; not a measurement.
{"formula": "Zr6NbAu", "space_group": "I4/mmm", "property": "plasma frequency and Fermi velocity", "method": {"name": "r²SCAN", "program": "The DFT code and BoltzTraP2 26.3.1", "known_error": "In our tests on 28 metals, its plasma frequencies missed the measured ones by 13% in the median and were mostly too high, most of all in the magnets Fe and FeSn, at 1.7 and 2.6 times the measured."}, "notes": ["BoltzTraP2 interpolated the bands from 739 irreducible k-points. The sums over the Fermi surface are at 300 K, without spin–orbit coupling. The plasma frequency is Drude's, unscreened. All electrons are taken to have one mean free path λ, which isn't calculated. Correlations that make electrons heavier are left out."], "values": {"plasma_frequency_eV": 3.67, "rms_fermi_velocity_1e5_m_per_s": 3.27, "resistivity_times_mean_free_path_1e-16_ohm_m2": 12.8, "lowest_plasma_frequency_eV": 2.83, "highest_plasma_frequency_eV": 4.02, "resistivity_times_mean_free_path_along_best_axis_1e-16_ohm_m2": 11.0, "resistivity_times_mean_free_path_along_worst_axis_1e-16_ohm_m2": 18.9}, "structure": {"cell": {"a": 4.755, "c": 15.19}, "sites": [["Zr", "4e", 0, 0, 0.241], ["Zr", "8g", 0, 0.5, 0.1141], ["Nb", "2a", 0, 0, 0], ["Au", "2b", 0, 0, 0.5]], "relaxed_in": "r²SCAN", "starting_structure": "a calculated one from the Alexandria database"}, "ground_state": {"method": "r²SCAN", "program": "dft", "energy_above_hull_meV_per_atom": 103, "magnetic_order": "none"}, "notes_on_the_results": {"notes": ["The plasma frequency is 4.02 eV in the ab plane and 2.83 along c, with a root mean square of 3.67. On their own k-mesh, these sums have 1.03 states per eV and atom at the Fermi level.", "The resistivity times λ is 11.0 × 10⁻¹⁶ Ω m² in the ab plane and 18.9 along c, with a harmonic mean of 12.8."]}, "run_times": {"this_property": ["r²SCAN single point with band energies, 2 runs (8 atoms, 256 k-points): 12 s (bands at 48 k-points) and 19 s (bands at 117 k-points) on 4 vCPUs (AMD EPYC).", "r²SCAN single point with band energies, 5 runs (8 atoms, 256 k-points): from 14 s (bands at 278 k-points) to 19 s (bands at 739 k-points) on 16 vCPUs (AMD EPYC), summing to 78 s.", "BoltzTraP2, band interpolation and Boltzmann transport, 4 runs (8 atoms, 10 bands): from 3 s (48 irreducible k-points) to 7 s (739 irreducible k-points) on 4 vCPUs (AMD EPYC), summing to 18 s.", "Together these used 24 vCPU-minutes."]}}